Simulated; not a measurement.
{"formula": "Ca2YMg3", "space_group": "P4/mmm", "property": "relaxed structure and formation energy", "method": {"name": "r²SCAN", "program": "dft", "known_error": "On alloys and other crystals with few anions or none in our tests, it missed measured formation enthalpies by 0.05 eV per atom and volumes by 1.5% on average. Its competing phases and elements may have used any of our builds. Put on one zero, their energies agreed within 0.13 meV per atom in nine of ten, but about one magnetic run in fifty ended in another state."}, "notes": ["A learned potential took the relaxation's first steps, and DFT finished it. No distortion of lower symmetry was looked for, except any that an order of spins or orbitals brings, so the crystal may be unstable against one.", "The hull is built from a list of measured and predicted phases of these elements, in the same method. Most of those were relaxed by a learned potential and then loosely by DFT, which in a few left the potential's cell as it was.", "In our tests the cohesive energies of 22 transition metals missed by 0.4 eV per atom on average, and a compound carries its elements' errors in proportion.", "The states at the Fermi level are averaged over about 0.1 eV.", "A label such as Mg1 counts that element's sites, in the structure's order.", "The formation energy is relative to fcc Ca, hcp Y (ferromagnetic in r²SCAN, unlike the real metal; the moments lower that metal by about 40 meV per Y atom) and hcp Mg.", "Our list of phases has no other structure of this formula, so none was compared."], "caution": "Some of these results are doubtful; see the notes after them.", "structure": {"cell": {"a": 3.886, "c": 11.934}, "sites": [["Ca", "2g", 0, 0, 0.3272], ["Y", "1a", 0, 0, 0], ["Mg", "1d", 0.5, 0.5, 0.5], ["Mg", "2h", 0.5, 0.5, 0.1556]], "relaxed_in": "r²SCAN", "before_relaxation": {"source": "a calculated one from the Alexandria database", "space_group": "P4/mmm", "cell": {"a": 3.847, "c": 12.097}, "sites": [["Ca", "2g", 0, 0, 0.3273], ["Y", "1a", 0, 0, 0], ["Mg", "1d", 0.5, 0.5, 0.5], ["Mg", "2h", 0.5, 0.5, 0.1554]]}}, "values": {"formation_energy_eV_per_atom": -0.088, "energy_above_hull_meV_per_atom": 15, "cohesive_energy_eV_per_atom": 2.32, "band_gap_eV": 0.0, "states_at_fermi_level_per_eV_per_atom": 0.76, "unenhanced_sommerfeld_coefficient_mJ_per_K2_per_mol_of_atoms": 1.8, "density_g_per_cm3": 2.23, "volume_Å3_per_atom": 30.04, "magnetic_order": "ferromagnetic", "kind_of_order_is_decided_in_this_method": false, "net_moment_μB_per_formula_unit": 0.34, "dimensions_of_bonding": 3, "is_polar": false, "nearest_neighbours_Å": {"Y–Mg": 3.32, "Ca–Mg": 3.43}, "neighbours": {"Ca": "8 Mg (4 at 3.43 and 4 at 3.44 Å), 4 Ca at 3.89 Å and 1 Y at 3.90 Å", "Y": "8 Mg at 3.32 Å, 4 Y at 3.89 Å and 2 Ca at 3.90 Å", "Mg1": "8 Ca at 3.44 Å", "Mg2": "4 Y at 3.32 Å, 4 Ca at 3.43 Å and 1 Mg at 3.71 Å"}, "lowest_mixture_of_other_formulas": [{"formula": "CaMg2", "space_group": "P6_3/mmc", "share_of_atoms": 0.5, "formation_energy_eV_per_atom": -0.131, "structure_is_from": "the Materials Project"}, {"formula": "YMg", "space_group": "Pm-3m", "share_of_atoms": 0.333, "formation_energy_eV_per_atom": -0.112, "structure_is_from": "the Materials Project"}, {"formula": "Ca", "share_of_atoms": 0.167}], "energy_above_that_mixture_meV_per_atom": 15}, "notes_on_the_results": {"notes": ["The relaxed crystal is itself among the listed phases, one from Alexandria.", "The magnetic order is undecided, since the lowest states are too close to rank with confidence. DFT often gives a metal weak moments that the real one lacks, so this one's may not be real."]}, "run_times": {"relaxation_and_ground_state": ["The learned potential PET-MAD, first guess at the structure, which DFT may not use (6 atoms): 19 s on 4 vCPUs (AMD EPYC).", "r²SCAN single point, 8 runs: from 7 s (6 atoms, 50 k-points, spin-polarised) to 29 s (6 atoms, 648 k-points, spin-polarised) on 4 vCPUs (AMD EPYC), summing to 2.3 min.", "r²SCAN single point, 4 runs (spin-polarised): from 9 s (12 atoms, 128 k-points, light settings) to 26 s (12 atoms, 324 k-points) on 16 vCPUs (AMD EPYC), summing to 67 s.", "r²SCAN relaxation (6 atoms, 196 k-points, spin-polarised, 4 steps): 10 s on 16 vCPUs (AMD EPYC).", "r²SCAN single point with band energies (6 atoms, 648 k-points, bands at 126 k-points, spin-polarised): 12 s on 16 vCPUs (AMD EPYC).", "Together these used 34 vCPU-minutes."]}}